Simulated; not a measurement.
{"material": "amorphous SiO₂/largely crystalline HfO₂ with an oxide layer of 50% Nb and 50% Sn", "family": "dipole layers between amorphous silica and largely crystalline hafnia", "design": {"dopant": "Sn", "codopant": "Nb", "share": 50}, "added_cations_1e14_per_cm2": {"Nb": 3.63, "Sn": 3.63}, "method": "Learned potentials made this structure. NEP89 quenched the two films, and PET-MAD relaxed them, and then, with every mass set to 25 u, melted the middle of the stack at 5000 K, held it at 3200 K for 4.5 ps, cooled it to 1400 K in 9 ps and then to 100 K, and relaxed it. r²SCAN at 500 eV (PAW, Γ point, dipole correction) then relaxed it for up to 12 steps, towards 0.12 eV/Å. Atoms tagged 0 stayed where the potentials put them, and those tagged 2 moved as one body. The undoped stacks' and crystalline oxides' values were calculated beforehand in the DFT code, with the same PAW files. A threshold shift is the vacuum step of a blank, which is the same stack with a layer of HfO₂, less this stack's.", "check_against_measurements": "This method missed its check: for six elements, differences between mean shifts were 0.32 V off, where 0.25 was allowed and predicting no change gives 0.44. That supports a large change's direction, and not its size. The other quantities are unchecked. No measured shift was compared for Nb. No measured shift was compared for Sn.", "limits": "There is no silicon channel, gate metal or fixed charge, and the layer was put at the interface by hand. The potentials have no explicit long-range electrostatics. PET-MAD's energies favour large dipoles more than r²SCAN's do, so it probably exaggerates differences between layers. The slab's free faces can set its gap. The melt's height is fixed by an assumed volume for each oxide, which the added thickness mostly repeats.", "note": "This is one small glass. Its step scatters from glass to glass by 0.6 to 1.2 V, depending on the layer, so only the mean of many is a prediction. A state's shares are as the DFT code divides it among the atoms, and another division would give other shares.", "zero_of_the_shifts": "The blank only adds HfO₂ to HfO₂, which should shift nothing, yet its vacuum step lies 0.26 ± 0.05 V from that of the stack with no layer, for an unknown cause. So the zero of these shifts is unsure by about that much, and those from the blank were mostly more negative than the measured ones. This layer's mean shift is negative from the blank and positive from the stack with no layer, so the calculation doesn't show which way it moves a threshold.", "threshold_shift_of_all_cells_V": {"mean": -0.095, "standard_error": 0.073, "cells": 119, "mean_from_the_stack_with_no_layer": 0.182}, "r2SCAN": {"vacuum_step_hafnia_less_silica_eV": -1.815, "slab_gap_eV": 3.158, "highest_filled_state_shares": {"O": 0.95, "Si": 0.0, "Hf": 0.05, "Nb": 0.0, "Sn": 0.0}, "lowest_empty_state_shares": {"O": 0.53, "Si": 0.0, "Hf": 0.1, "Nb": 0.11, "Sn": 0.25}, "threshold_shift_V": 0.141, "largest_force_left_eV_per_angstrom": 0.09, "dopants": {"Nb": {"effective_coordination_number": 4.5, "oxygen_bond_angstrom": 1.893, "share_of_its_oxygens_on_Si": 0.12, "share_of_its_oxygens_on_Hf": 0.44}, "Sn": {"effective_coordination_number": 5.52, "oxygen_bond_angstrom": 2.053, "share_of_its_oxygens_on_Si": 0.05, "share_of_its_oxygens_on_Hf": 0.81}}, "Si_O_Si_bridges": 47, "oxygens_on_one_Si": 3, "O_O_bonds": 0}, "structure_from_the_learned_potentials": {"cell_angstrom": [10.5, 10.5, 30.0], "elements": "O O O Si O O O Si Si Si O O O O Si O O O O O O O O O O Si Si O O O Si Si O Si O O Si O O O Si Si Si O Si O O Si O O O O O O O O Si O Si O O Si Si O Si O Si Si O Si O O O Hf O O Hf O O Hf O O O Hf O O Hf Hf Hf O O Hf Hf O O O Hf Hf O O O O O O O Hf O Hf Hf Hf O O O O O O O Hf O O Hf O O Hf O Hf O O O Hf Hf O Hf O O O O O O O O Hf Hf O O O Nb Nb O Sn Sn O O O O O Sn O O O O Nb Sn O Nb O O O O O", "tags": "10011101101011011000001010011010111000100000101001110010001011000011011122122111111212222111221121222212211112121222111122112111111121211222212111111111111111111111111111", "positions_angstrom": [[8.032, 10.302, 12.166], [8.244, 7.063, 5.307], [1.873, 1.411, 7.126], [2.258, 3.032, 11.592], [0.789, 6.764, 12.062], [2.45, 6.216, 10.259], [1.326, 9.439, 7.395], [6.754, 6.404, 10.763], [10.062, 2.73, 9.779], [7.905, 9.722, 8.602], [7.565, 2.541, 12.21], [9.821, 8.393, 6.585], [7.767, 7.622, 11.228], [1.605, 2.446, 13.149], [4.308, 3.884, 6.515], [3.001, 1.503, 11.368], [5.795, 3.181, 10.272], [9.495, 9.501, 8.932], [7.973, 9.884, 5.391], [5.726, 4.216, 5.792], [7.394, 2.097, 5.659], [3.8, 10.243, 7.62], [9.748, 1.366, 13.209], [7.485, 3.846, 7.708], [7.298, 5.883, 9.35], [7.238, 3.66, 6.096], [0.405, 1.994, 6.875], [0.911, 3.024, 10.625], [6.647, 5.114, 11.791], [1.698, 5.361, 7.862], [4.544, 8.078, 11.753], [2.68, 9.256, 8.243], [3.362, 3.835, 10.632], [2.52, 10.487, 11.123], [9.253, 1.571, 10.574], [7.784, 0.582, 7.721], [1.443, 4.853, 6.331], [3.001, 4.612, 5.821], [5.228, 3.066, 12.967], [8.394, 4.509, 5.317], [8.338, 4.94, 8.566], [3.43, 1.327, 7.516], [1.965, 6.646, 8.801], [0.536, 7.417, 8.858], [7.18, 9.146, 11.431], [4.382, 4.26, 8.119], [9.264, 4.154, 9.647], [0.031, 8.687, 7.988], [7.431, 8.528, 7.564], [2.199, 9.955, 9.636], [3.574, 9.347, 11.558], [5.845, 8.892, 12.332], [0.649, 3.451, 6.239], [0.347, 5.81, 5.528], [6.974, 9.734, 9.914], [4.195, 2.248, 6.428], [9.213, 5.822, 5.843], [9.158, 5.789, 7.47], [6.297, 3.485, 11.799], [9.852, 1.128, 5.995], [2.232, 4.626, 12.572], [0.817, 0.985, 13.222], [8.248, 0.815, 6.168], [3.086, 7.684, 8.182], [8.273, 8.459, 6.148], [10.147, 2.132, 8.271], [2.311, 6.127, 11.865], [4.361, 3.324, 9.486], [3.798, 1.894, 8.988], [8.616, 1.319, 12.038], [3.559, 6.99, 12.49], [5.284, 7.131, 10.615], [9.203, 1.066, 22.417], [5.279, 9.903, 23.118], [8.395, 6.585, 13.528], [4.005, 2.76, 24.316], [5.478, 6.223, 22.805], [10.363, 2.48, 20.567], [9.537, 7.984, 21.996], [4.006, 4.191, 20.284], [4.752, 6.122, 20.495], [5.071, 6.452, 16.928], [1.396, 2.577, 15.986], [2.899, 7.786, 24.062], [7.907, 9.583, 20.267], [1.111, 4.436, 22.623], [5.372, 2.69, 22.775], [7.833, 1.023, 23.954], [0.441, 6.432, 22.605], [9.987, 5.906, 20.711], [7.722, 2.484, 20.149], [8.915, 0.893, 19.896], [2.659, 4.439, 23.925], [3.46, 9.741, 24.511], [8.996, 3.91, 22.161], [7.191, 7.122, 21.768], [0.04, 2.634, 22.882], [3.78, 0.801, 20.128], [6.078, 8.172, 23.607], [6.927, 6.011, 24.303], [3.865, 4.343, 22.28], [6.393, 4.409, 22.398], [10.375, 4.914, 14.317], [8.793, 9.544, 23.916], [1.204, 8.381, 23.153], [3.422, 5.322, 17.321], [1.35, 0.176, 14.545], [2.442, 0.962, 16.231], [8.923, 4.132, 20.069], [8.054, 7.645, 23.477], [3.756, 4.25, 15.47], [9.201, 2.693, 24.435], [3.44, 9.245, 15.592], [1.528, 2.769, 24.488], [1.629, 6.195, 24.366], [1.183, 0.777, 22.947], [5.163, 0.777, 18.69], [8.478, 7.484, 20.228], [10.492, 0.971, 18.479], [5.078, 4.281, 18.394], [10.29, 9.873, 22.354], [3.932, 7.813, 22.404], [1.336, 9.671, 16.875], [6.464, 2.426, 18.438], [6.216, 0.08, 24.693], [6.732, 5.718, 18.072], [4.968, 9.582, 20.785], [2.494, 4.431, 18.958], [7.759, 3.966, 18.098], [3.692, 7.868, 20.22], [1.19, 2.63, 19.023], [7.185, 7.733, 18.632], [7.965, 4.337, 23.801], [0.002, 4.362, 18.735], [6.496, 0.962, 22.389], [1.94, 6.782, 20.918], [7.629, 5.658, 19.861], [6.726, 2.776, 24.284], [9.357, 6.069, 23.813], [3.882, 0.964, 22.44], [4.084, 6.051, 24.324], [1.656, 4.194, 14.845], [2.758, 1.16, 24.086], [5.134, 2.567, 20.521], [10.337, 7.801, 18.861], [2.498, 9.625, 19.878], [7.05, 6.28, 14.794], [5.116, 3.015, 14.925], [2.553, 2.45, 20.508], [0.842, 9.571, 18.76], [0.985, 6.11, 19.239], [7.824, 6.263, 16.44], [6.237, 9.596, 16.65], [4.642, 8.547, 18.388], [1.143, 10.442, 12.013], [6.131, 2.51, 16.365], [6.385, 9.627, 18.835], [10.425, 10.038, 20.471], [7.677, 0.75, 18.295], [2.666, 6.967, 18.397], [1.648, 5.221, 16.536], [10.308, 6.656, 13.664], [1.505, 8.676, 15.146], [2.659, 1.341, 18.207], [4.946, 8.407, 16.379], [10.137, 8.321, 14.575], [3.953, 1.538, 15.104], [5.721, 7.608, 14.759], [6.386, 4.615, 14.677], [1.71, 6.824, 14.52]]}, "structure_after_r2SCAN": {"cell_angstrom": [10.5, 10.5, 30.0], "elements": "O O O Si O O O Si Si Si O O O O Si O O O O O O O O O O Si Si O O O Si Si O Si O O Si O O O Si Si Si O Si O O Si O O O O O O O O Si O Si O O Si Si O Si O Si Si O Si O O O Hf O O Hf O O Hf O O O Hf O O Hf Hf Hf O O Hf Hf O O O Hf Hf O O O O O O O Hf O Hf Hf Hf O O O O O O O Hf O O Hf O O Hf O Hf O O O Hf Hf O Hf O O O O O O O O Hf Hf O O O Nb Nb O Sn Sn O O O O O Sn O O O O Nb Sn O Nb O O O O O", "tags": "10011101101011011000001010011010111000100000101001110010001011000011011122122111111212222111221121222212211112121222111122112111111121211222212111111111111111111111111111", "positions_angstrom": [[7.983, 10.33, 12.164], [8.244, 7.063, 5.307], [1.873, 1.411, 7.126], [2.237, 3.02, 11.589], [0.8, 6.785, 12.064], [2.448, 6.214, 10.258], [1.326, 9.439, 7.395], [6.743, 6.425, 10.753], [10.042, 2.73, 9.773], [7.905, 9.722, 8.602], [7.512, 2.562, 12.229], [9.821, 8.393, 6.585], [7.742, 7.646, 11.239], [1.569, 2.46, 13.141], [4.308, 3.884, 6.515], [2.988, 1.486, 11.394], [5.774, 3.207, 10.282], [9.495, 9.501, 8.932], [7.973, 9.884, 5.391], [5.726, 4.216, 5.792], [7.394, 2.097, 5.659], [3.8, 10.243, 7.62], [9.698, 1.401, 13.195], [7.485, 3.846, 7.708], [7.305, 5.898, 9.35], [7.238, 3.66, 6.096], [0.405, 1.994, 6.875], [0.89, 2.995, 10.625], [6.644, 5.145, 11.788], [1.698, 5.361, 7.862], [4.513, 8.068, 11.761], [2.68, 9.256, 8.243], [3.334, 3.822, 10.624], [2.489, 10.474, 11.144], [9.194, 1.596, 10.567], [7.784, 0.582, 7.721], [1.443, 4.853, 6.331], [3.001, 4.612, 5.821], [5.188, 3.168, 12.98], [8.394, 4.509, 5.317], [8.338, 4.94, 8.566], [3.43, 1.327, 7.516], [1.965, 6.646, 8.801], [0.536, 7.417, 8.858], [7.146, 9.167, 11.423], [4.382, 4.26, 8.119], [9.266, 4.163, 9.646], [0.031, 8.687, 7.988], [7.431, 8.528, 7.564], [2.218, 9.946, 9.648], [3.48, 9.298, 11.635], [5.801, 8.921, 12.308], [0.649, 3.451, 6.239], [0.347, 5.81, 5.528], [6.958, 9.739, 9.902], [4.195, 2.248, 6.428], [9.213, 5.822, 5.843], [9.158, 5.789, 7.47], [6.267, 3.529, 11.807], [9.852, 1.128, 5.995], [2.213, 4.624, 12.565], [0.763, 1.017, 13.206], [8.248, 0.815, 6.168], [3.086, 7.684, 8.182], [8.273, 8.459, 6.148], [10.147, 2.132, 8.271], [2.305, 6.121, 11.861], [4.349, 3.328, 9.485], [3.798, 1.894, 8.988], [8.564, 1.347, 12.031], [3.576, 6.939, 12.5], [5.268, 7.144, 10.61], [9.105, 1.23, 22.414], [5.182, 10.066, 23.115], [8.365, 6.646, 13.576], [3.908, 2.924, 24.312], [5.381, 6.387, 22.802], [10.261, 2.645, 20.55], [9.438, 8.147, 21.996], [3.889, 4.342, 20.276], [4.658, 6.277, 20.453], [4.952, 6.61, 16.93], [1.304, 2.641, 15.996], [2.801, 7.949, 24.059], [7.795, 9.743, 20.287], [1.013, 4.6, 22.619], [5.275, 2.853, 22.772], [7.735, 1.187, 23.95], [0.343, 6.596, 22.602], [9.897, 6.061, 20.713], [7.623, 2.64, 20.161], [8.805, 1.047, 19.897], [2.561, 4.602, 23.922], [3.362, 9.904, 24.507], [8.898, 4.072, 22.16], [7.092, 7.268, 21.773], [-0.058, 2.798, 22.879], [3.659, 0.95, 20.126], [5.98, 8.335, 23.604], [6.83, 6.174, 24.3], [3.767, 4.507, 22.276], [6.295, 4.572, 22.395], [10.367, 4.987, 14.279], [8.695, 9.708, 23.912], [1.106, 8.544, 23.149], [3.31, 5.45, 17.297], [1.283, 0.248, 14.55], [2.371, 1.049, 16.24], [8.824, 4.291, 20.068], [7.956, 7.808, 23.474], [3.689, 4.344, 15.482], [9.104, 2.856, 24.432], [3.35, 9.369, 15.597], [1.43, 2.932, 24.484], [1.531, 6.358, 24.363], [1.085, 0.941, 22.944], [5.046, 0.934, 18.695], [8.375, 7.648, 20.238], [10.38, 1.116, 18.478], [4.963, 4.424, 18.395], [10.192, 10.037, 22.351], [3.834, 7.977, 22.401], [1.24, 9.776, 16.896], [6.358, 2.586, 18.473], [6.118, 0.244, 24.69], [6.597, 5.871, 18.11], [4.862, 9.736, 20.775], [2.386, 4.568, 18.94], [7.637, 4.129, 18.132], [3.583, 8.01, 20.202], [1.087, 2.781, 19.007], [7.044, 7.895, 18.676], [7.867, 4.5, 23.797], [-0.101, 4.52, 18.722], [6.398, 1.125, 22.386], [1.845, 6.929, 20.897], [7.555, 5.828, 19.862], [6.628, 2.939, 24.28], [9.26, 6.233, 23.81], [3.784, 1.127, 22.436], [3.986, 6.215, 24.321], [1.614, 4.223, 14.83], [2.66, 1.323, 24.083], [5.024, 2.728, 20.522], [10.223, 7.958, 18.877], [2.384, 9.771, 19.885], [7.0, 6.42, 14.83], [5.064, 3.121, 14.935], [2.445, 2.605, 20.502], [0.729, 9.728, 18.766], [0.87, 6.264, 19.229], [7.728, 6.414, 16.5], [6.148, 9.753, 16.688], [4.518, 8.703, 18.383], [1.091, 10.462, 12.007], [6.061, 2.66, 16.392], [6.256, 9.782, 18.865], [10.312, 10.184, 20.469], [7.556, 0.903, 18.321], [2.528, 7.101, 18.366], [1.554, 5.285, 16.496], [10.292, 6.729, 13.655], [1.416, 8.778, 15.174], [2.544, 1.462, 18.222], [4.877, 8.559, 16.381], [10.07, 8.392, 14.582], [3.883, 1.662, 15.138], [5.709, 7.784, 14.778], [6.261, 4.78, 14.717], [1.664, 6.941, 14.527]]}, "run_times": ["melt and quench of 2 cells with the learned potential PET-MAD, 64 runs (170 atoms): 2,131 to 8,545 s each on 4 vCPUs (AMD EPYC, Intel Xeon).", "r²SCAN relaxation, 128 runs (170 atoms): 104 to 881 s each on 16 vCPUs (AMD EPYC, Intel Xeon).", "HSE06 single point, 3 runs (170 atoms): 659 to 1,040 s each on 16 vCPUs (AMD EPYC, Intel Xeon)."]}